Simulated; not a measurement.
{"formula": "LaMnIrSi2", "space_group": "I-4m2", "property": "relaxed structure and formation energy", "method": {"name": "r²SCAN", "program": "dft", "known_error": "On magnetic metals in our tests, it missed measured formation enthalpies by 0.08 eV per atom and volumes by 2% on average. Its competing phases and elements may have used any of our builds. Put on one zero, their energies agreed within 0.13 meV per atom in nine of ten, but about one magnetic run in fifty ended in another state."}, "notes": ["A learned potential took the relaxation's first steps, and DFT finished it. No distortion of lower symmetry was looked for, except any that an order of spins or orbitals brings, so the crystal may be unstable against one.", "The values with spin–orbit coupling rest on a further run, with no atom moved and the spins started along c. All the others leave it out.", "The hull is built from a list of measured and predicted phases of these elements, in the same method. Most of those were relaxed by a learned potential and then loosely by DFT, which in a few left the potential's cell as it was.", "In our tests the cohesive energies of 22 transition metals missed by 0.4 eV per atom on average, and a compound carries its elements' errors in proportion.", "The states at the Fermi level are averaged over about 0.1 eV.", "The formation energy is relative to double hcp La, antiferromagnetic δ-Mn (lower in r²SCAN than its usual form), fcc Ir and diamond Si.", "Our list of phases has no other structure of this formula, so none was compared.", "r²SCAN can give a metal moments that are too large, or that the real one lacks, and can choose the wrong order."], "structure": {"cell": {"a": 4.09, "c": 10.578}, "sites": [["La", "2a", 0, 0, 0], ["Mn", "2c", 0, 0.5, 0.25], ["Ir", "2d", 0, 0.5, 0.75], ["Si", "4e", 0, 0, 0.3779]], "relaxed_in": "r²SCAN", "before_relaxation": {"source": "a calculated one from the Open Quantum Materials Database", "space_group": "I-4m2", "cell": {"a": 4.102, "c": 10.343}, "sites": [["La", "2a", 0, 0, 0], ["Mn", "2c", 0, 0.5, 0.25], ["Ir", "2d", 0, 0.5, 0.75], ["Si", "4e", 0, 0, 0.3734]]}}, "values": {"formation_energy_eV_per_atom": -0.898, "energy_above_hull_meV_per_atom": 0, "cohesive_energy_eV_per_atom": 5.62, "band_gap_eV": 0.0, "states_at_fermi_level_per_eV_per_atom": 0.35, "unenhanced_sommerfeld_coefficient_mJ_per_K2_per_mol_of_atoms": 0.82, "density_g_per_cm3": 8.3, "volume_Å3_per_atom": 17.69, "magnetic_order": "antiferromagnetic", "kind_of_order_is_decided_in_this_method": true, "net_moment_μB_per_formula_unit": 0.0, "formation_energy_with_spin_orbit_eV_per_atom": -0.894, "band_gap_with_spin_orbit_eV": 0.0, "states_at_fermi_level_with_spin_orbit_per_eV_per_atom": 0.36, "dimensions_of_bonding": 3, "is_polar": false, "nearest_neighbours_Å": {"Ir–Si": 2.45, "Mn–Si": 2.45, "La–Si": 3.17}, "neighbours": {"La": "8 Si at 3.17 Å, 4 Mn at 3.34 Å and 4 Ir at 3.34 Å", "Mn": "4 Si at 2.45 Å, 4 Ir at 2.89 Å and 4 La at 3.34 Å", "Ir": "4 Si at 2.45 Å, 4 Mn at 2.89 Å and 4 La at 3.34 Å", "Si": "2 Mn at 2.45 Å, 2 Ir at 2.45 Å, 1 Si at 2.58 Å and 4 La at 3.17 Å"}, "lowest_mixture_of_other_formulas": [{"formula": "LaIr2Si2", "space_group": "I4/mmm", "share_of_atoms": 0.5, "formation_energy_eV_per_atom": -1.125, "structure_is_from": "the Materials Project"}, {"formula": "LaMn2Si2", "space_group": "I4/mmm", "share_of_atoms": 0.5, "formation_energy_eV_per_atom": -0.631, "structure_is_from": "the Materials Project"}], "energy_above_that_mixture_meV_per_atom": -20}, "notes_on_the_results": {"notes": ["The relaxed crystal is itself among the listed phases, one from OQMD."]}, "run_times": {"relaxation_and_ground_state": ["The learned potential PET-OMat, first guess at the structure, which DFT may not use (5 atoms): 14 s on 4 vCPUs (AMD EPYC).", "r²SCAN single point, 6 runs (spin-polarised): from 6 s (5 atoms, 128 k-points) to 41 s (10 atoms, 256 k-points, light settings) on 4 vCPUs (AMD EPYC), summing to 2.1 min.", "r²SCAN single point, 3 runs (10 atoms, spin-polarised): from 11 s (288 k-points, light settings) to 25 s (540 k-points) on 16 vCPUs, summing to 49 s.", "r²SCAN relaxation, 2 runs (spin-polarised): 11 s (5 atoms, 512 k-points, 6 steps) and 24 s (10 atoms, 240 k-points, 5 steps) on 16 vCPUs (AMD EPYC).", "r²SCAN single point with band energies (10 atoms, 540 k-points, bands at 314 k-points, spin-polarised): 66 s on 16 vCPUs (AMD EPYC).", "r²SCAN single point with density of states (10 atoms, 135 k-points, 1,080-point k-mesh for the density of states, spin-polarised): 28 s on 16 vCPUs (AMD EPYC).", "r²SCAN+SOC single point with density of states (10 atoms, 135 k-points, 1,080-point k-mesh for the density of states): 2.1 min on 16 vCPUs (AMD EPYC).", "Together these used 91 vCPU-minutes."]}}